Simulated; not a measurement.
{"formula": "InTe", "space_group": "I4/mcm", "property": "shifts of the vibrations at Γ with pressure", "method": {"name": "harmonic modes at Γ, from force constants by displacements in r²SCAN+rVV10, in cells with 2% less and more volume, with the shape and atoms relaxed", "program": "The DFT code, with our own scripts for the modes and their slopes", "known_error": "In our only test on a metal, Sb, the slope was nearly twice the measured one, while in 14 insulators without moments, half of 62 measured slopes, all under 10 cm⁻¹ per GPa, were met within 0.4."}, "notes": ["A Grüneisen parameter is −d ln ν/d ln V, and a slope is that times the frequency over the bulk modulus, both at zero pressure and 0 K.", "A line whose frequency is imaginary or zero is given no shift.", "Under 50 cm⁻¹ neither a Grüneisen parameter nor a slope counts as a value, since a small error in the forces can change them much.", "In our tests, two codes' Grüneisen parameters differed by up to 0.15 for lines above 170 cm⁻¹, and mostly by up to 0.4 for those from 90 to 150, and none under 90 was compared. For a line near 90 cm⁻¹ that pressure softens fast, they were −5.9 and −4.4.", "A negative frequency is an imaginary one.", "The k-points can move a metal's low modes far: in our tests a denser mesh raised one by half in one metal, and made a large imaginary one real in another.", "The values leave out spin–orbit coupling.", "The remaining notes are on the crystal's structure and ground state.", "A real form can lie above another if it is made at high pressure or temperature. DFT can also misrank two forms, as r²SCAN puts rutile above anatase, and hcp Co above bcc."], "caution": "Some of these results are doubtful; see the notes after them.", "values": {"highest_mode_slope_cm-1_per_GPa": null, "highest_mode_gruneisen_parameter": null, "least_gruneisen_parameter_of_modes_from_50_cm-1": null, "modes": [{"frequency_cm-1": -33, "symmetry": "A2g", "allowed_in": "neither Raman nor infrared", "gruneisen_parameter": null, "slope_cm-1_per_GPa": null, "kinetic_energy_and_motion": "Te 55%, In 45%"}, {"frequency_cm-1": -28, "symmetry": "A2u", "allowed_in": "infrared", "gruneisen_parameter": null, "slope_cm-1_per_GPa": null, "kinetic_energy_and_motion": "In 83%, Te 17%"}, {"frequency_cm-1": 15, "symmetry": "Eg", "allowed_in": "Raman", "gruneisen_parameter": null, "slope_cm-1_per_GPa": null, "kinetic_energy_and_motion": "In 96%"}, {"frequency_cm-1": 40, "symmetry": "Eu", "allowed_in": "infrared", "gruneisen_parameter": null, "slope_cm-1_per_GPa": null, "kinetic_energy_and_motion": "In 82%, Te 18%"}, {"frequency_cm-1": 49, "symmetry": "Eg", "allowed_in": "Raman", "gruneisen_parameter": null, "slope_cm-1_per_GPa": null, "kinetic_energy_and_motion": "In 53%, Te 47%"}, {"frequency_cm-1": 68, "symmetry": "Eu", "allowed_in": "infrared", "gruneisen_parameter": null, "slope_cm-1_per_GPa": null, "kinetic_energy_and_motion": "Te 82%, In 18%"}, {"frequency_cm-1": 71, "symmetry": "B1g", "allowed_in": "Raman", "gruneisen_parameter": null, "slope_cm-1_per_GPa": null, "kinetic_energy_and_motion": "Te 100%"}, {"frequency_cm-1": 74, "symmetry": "A2g", "allowed_in": "neither Raman nor infrared", "gruneisen_parameter": null, "slope_cm-1_per_GPa": null, "kinetic_energy_and_motion": "In 55%, Te 45%"}, {"frequency_cm-1": 89, "symmetry": "B2g", "allowed_in": "Raman", "gruneisen_parameter": null, "slope_cm-1_per_GPa": null, "kinetic_energy_and_motion": "Te 60%, In 40%"}, {"frequency_cm-1": 106, "symmetry": "B1u", "allowed_in": "neither Raman nor infrared", "gruneisen_parameter": null, "slope_cm-1_per_GPa": null, "kinetic_energy_and_motion": "Te 100%"}, {"frequency_cm-1": 128, "symmetry": "A1g", "allowed_in": "Raman", "gruneisen_parameter": null, "slope_cm-1_per_GPa": null, "kinetic_energy_and_motion": "Te 100%; stretches In–Te"}, {"frequency_cm-1": 139, "symmetry": "Eg", "allowed_in": "Raman", "gruneisen_parameter": null, "slope_cm-1_per_GPa": null, "kinetic_energy_and_motion": "In 51%, Te 49%; stretches In–Te"}, {"frequency_cm-1": 141, "symmetry": "A2u", "allowed_in": "infrared", "gruneisen_parameter": null, "slope_cm-1_per_GPa": null, "kinetic_energy_and_motion": "In 70%, Te 30%; stretches In–Te"}, {"frequency_cm-1": 161, "symmetry": "Eu", "allowed_in": "infrared", "gruneisen_parameter": null, "slope_cm-1_per_GPa": null, "kinetic_energy_and_motion": "In 53%, Te 47%; stretches In–Te"}, {"frequency_cm-1": 189, "symmetry": "B2g", "allowed_in": "Raman", "gruneisen_parameter": null, "slope_cm-1_per_GPa": null, "kinetic_energy_and_motion": "In 60%, Te 40%; stretches In–Te"}], "bulk_modulus_GPa": 25, "percent_change_of_axes_for_1_percent_of_volume": {"a": 0.41, "c": 0.18}}, "measured": ["Measured: bulk modulus 28.7 GPa (high-pressure diffraction)."], "structure": {"cell": {"a": 8.464, "c": 7.159}, "sites": [["In", "4a", 0, 0, 0.25], ["In", "4b", 0, 0.5, 0.25], ["Te", "8h", 0.1827, 0.6827, 0]], "relaxed_in": "r²SCAN+rVV10", "starting_structure": "a calculated one from the Materials Project"}, "ground_state": {"method": "r²SCAN+rVV10", "program": "dft", "energy_above_hull_meV_per_atom": 67, "magnetic_order": "none"}, "notes_on_the_results": {"notes": ["The line at 15 cm⁻¹ would turn imaginary within the range of volume, so its slope holds only close to the relaxed crystal.", "If it's really a metal, free electrons largely hide the infrared lines.", "An imaginary frequency means that in r²SCAN+rVV10 the crystal would distort along that vibration. Moving the atoms along the vibration at 33i cm⁻¹ would lower the space group to I4/m.", "No shift counts as a value, since the structure is unstable as calculated.", "Its harmonic spectrum, by frozen waves, has a mode of 31i cm⁻¹ at Γ, so the crystal may distort at 0 K, and all of this is for the undistorted structure.", "The remaining notes are on the crystal's structure and ground state.", "The crystal lies 67 meV per atom above another structure of this formula, one built by analogy with a form of InSe, in space group R3m.", "The ground state's bands, in r²SCAN+rVV10, touch or overlap only slightly, and that functional can close a real gap."]}, "run_times": {"this_property": ["r²SCAN+rVV10 relaxation in a fixed cell, 5 runs (8 atoms, 7×7×7 k-mesh): from 8 s (1 step) to 12 s (3 steps) on 16 vCPUs (AMD EPYC), summing to 51 s.", "r²SCAN+rVV10 finite-difference Γ-point phonons with their ground state, 3 runs (8 atoms, 7×7×7 k-mesh): 2.5 to 2.7 min each on 16 vCPUs (AMD EPYC), summing to 7.7 min.", "Together these used 2.3 vCPU-hours."]}}